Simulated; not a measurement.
{"formula": "Lu2TiO5", "space_group": "Cmcm", "property": "spin–orbit splittings at the band edges", "method": {"name": "r²SCAN with spin–orbit coupling", "program": "dft", "known_error": "In our tests on 11 semiconductors with no atom heavier than tellurium, r²SCAN's split-off energies were typically 5% under the measured ones (in Carrier and Wei, arXiv:cond-mat/0403409), while its gaps are usually too narrow, and its spin splittings have had only one test against measurement (Sakano et al., arXiv:1205.3005)."}, "notes": ["The bands, and so the gap, were made self-consistent with spin–orbit coupling, with no atom moved.", "The crystal has an inversion, which with time reversal keeps every level twofold, so no band's spins are split.", "r²SCAN puts lutetium's filled 4f level too high, so it may form the valence top here or mix into it, where a real crystal's doesn't.", "Coordinates of k are in the reciprocal axes of the conventional cell.", "The remaining notes are on the crystal's structure and ground state.", "In a wide-gap oxide of Ti, V, Nb, Ta, Mo or W, the gap in r²SCAN is typically 0 to 15% below the measured edge of absorption, by our tests."], "caution": "The crystal's structure or ground state is in some doubt; see the notes after the results.", "values": {"r²SCAN_gap_without_the_coupling_eV": 3.34, "r²SCAN_gap_with_the_coupling_eV": 3.23, "valence_top_at": "near k = (0.31, 0, 0)", "conduction_bottom_at": "Γ", "valence_spin_splitting_meV": 0, "valence_spin_splitting_coefficient_α_eV_Å": 0, "conduction_spin_splitting_meV": 0, "conduction_spin_splitting_coefficient_α_eV_Å": 0}, "structure": {"cell": {"a": 4.001, "b": 10.754, "c": 10.31}, "sites": [["Lu", "8f", 0, 0.1428, 0.0691], ["Ti", "4c", 0, 0.8278, 0.25], ["O", "4c", 0, 0.2734, 0.25], ["O", "8f", 0, 0.0501, 0.6226], ["O", "8f", 0, 0.292, 0.5904]], "relaxed_in": "r²SCAN", "starting_structure": "a calculated one from the Materials Project"}, "ground_state": {"method": "r²SCAN", "program": "dft", "energy_above_hull_meV_per_atom": 64, "magnetic_order": "none"}, "notes_on_the_results": {"notes": ["Without the coupling, neither edge is a threefold level that lies clear of the other bands, so no split-off energy is given.", "The remaining notes are on the crystal's structure and ground state.", "The crystal lies 64 meV per atom above another structure of this formula, one from the Materials Project in space group Pnma."]}, "run_times": {"this_property": ["r²SCAN+SOC single point with band energies (16 atoms, 48 k-points, with a search for the band edges over many further k-points): 23 s on 16 vCPUs (Intel Xeon)."]}}